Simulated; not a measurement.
{"series": "Wet etching by water, with 4 further water molecules: Si–SiH₃, with H or SiH₃ on the centre", "what_changes": "the number of SiH₃ groups on the centre", "about": "These values are gathered from the members' own records, and the series may have further members that aren't given here. A pair of members is compared in the methods that have both. The methods disagree on it if two put it in opposite orders, each by more than any stated margin, and it's otherwise too close to tell if one is within that margin. Signs are counted likewise. A percentage is null where the mean size is within the margin. Agreement between methods doesn't show that they're right.", "quantities": [{"quantity": "the free-energy barrier at 25 °C, in kJ/mol, as the largest rise from the separate reactants, their complex or an intermediate", "methods_and_checks": ["Each cluster is a free molecule, whose name gives the bond that breaks after a dash, or as atoms 1 and 2 of its SMILES, and one step's rate isn't a film's etch rate. The functionals' values are def2-TZVPD single points by PySCF 2.15.1, in SMD water unless another continuum is named, on B3LYP-D4's structures, which a learned potential proposed, and with B3LYP-D4's vibrations. Any CCSD(T) is Psi4 1.11's DLPNO, with MP2's correction to the basis limit and ωB97M-V's solvation. The separate reactants are the cluster alone, and the etchant with its waters, each at 1 mol/L but for water, which is pure. Every method's barrier is along the path whose top is the lowest found by ωB97M-V, though it may start from a minimum beside that path, and every method's highest free energy is on that same path, which needn't be the lowest by the other methods. These calculations missed their check against measurements. ωB97M-V's barriers are 13 kJ/mol (17%) off on average for molecules in water, and order 49 of 53 clearly different pairs rightly, but its differences are about as far off as the measured ones are large. Against films' etch rates it's 27 kJ/mol (30%) off for Si, Ge and their compounds, and 44 (54%) too low for metals' oxides. It orders only 24 of 35 clear pairs of films rightly, and wrongly makes nitride faster than silica in dilute HF, and Ge slower than Si in H₂O₂."], "members": [{"member": "SiH₃–SiH₃", "note": "Associative.", "ωB97M-V": 127.1, "PBE0-D3(BJ)": 123.1, "r²SCAN-D4": 120.4, "LC-ωPBE-D3(BJ)": 137.6, "CCSD(T)": 143.1, "ωB97M-V in C-PCM": 140.3}, {"member": "SiH₂(SiH₃)–SiH₃", "note": "Direct.", "ωB97M-V": 127.9, "PBE0-D3(BJ)": 122.8, "r²SCAN-D4": 119.2, "LC-ωPBE-D3(BJ)": 135.7, "CCSD(T)": 148.8, "ωB97M-V in C-PCM": 142.5}, {"member": "SiH(SiH₃)₂–SiH₃", "note": "Direct.", "ωB97M-V": 147.0, "PBE0-D3(BJ)": 142.8, "r²SCAN-D4": 140.7, "LC-ωPBE-D3(BJ)": 158.9, "ωB97M-V in C-PCM": 160.3}], "agreement": {"margin": 4.0, "all methods": {"on_each_member's_sign": {"agree": 3, "disagree": 0}, "on_each_pair's_order": {"agree": 2, "disagree": 0, "too_close_to_tell": 1}}, "PBE0-D3(BJ) against ωB97M-V": {"on_each_member's_sign": {"agree": 3, "disagree": 0}, "on_each_pair's_order": {"agree": 2, "disagree": 0, "too_close_to_tell": 1}, "mean_difference": -4.43, "mean_absolute_difference_as_percent_of_the_mean_size": 3.3, "mean_absolute_difference_in_changes_between_members_as_percent_of_their_mean_size": 5.5}, "r²SCAN-D4 against ωB97M-V": {"on_each_member's_sign": {"agree": 3, "disagree": 0}, "on_each_pair's_order": {"agree": 2, "disagree": 0, "too_close_to_tell": 1}, "mean_difference": -7.23, "mean_absolute_difference_as_percent_of_the_mean_size": 5.4, "mean_absolute_difference_in_changes_between_members_as_percent_of_their_mean_size": 12.1}, "LC-ωPBE-D3(BJ) against ωB97M-V": {"on_each_member's_sign": {"agree": 3, "disagree": 0}, "on_each_pair's_order": {"agree": 2, "disagree": 0, "too_close_to_tell": 1}, "mean_difference": 10.1, "mean_absolute_difference_as_percent_of_the_mean_size": 7.5, "mean_absolute_difference_in_changes_between_members_as_percent_of_their_mean_size": 20.6}, "ωB97M-V in C-PCM against ωB97M-V": {"on_each_member's_sign": {"agree": 3, "disagree": 0}, "on_each_pair's_order": {"agree": 2, "disagree": 0, "too_close_to_tell": 1}, "mean_difference": 13.7, "mean_absolute_difference_as_percent_of_the_mean_size": 10.2, "mean_absolute_difference_in_changes_between_members_as_percent_of_their_mean_size": 7.0}, "CCSD(T) against ωB97M-V": {"on_each_member's_sign": {"agree": 2, "disagree": 0}, "on_each_pair's_order": {"agree": 0, "disagree": 0, "too_close_to_tell": 1}, "mean_difference": 18.5, "mean_absolute_difference_as_percent_of_the_mean_size": 14.5, "mean_absolute_difference_in_changes_between_members_as_percent_of_their_mean_size": null}}}, {"quantity": "the path's highest free energy above the separate reactants at 25 °C, in kJ/mol", "methods_and_checks": ["Each cluster is a free molecule, whose name gives the bond that breaks after a dash, or as atoms 1 and 2 of its SMILES, and one step's rate isn't a film's etch rate. The functionals' values are def2-TZVPD single points by PySCF 2.15.1, in SMD water unless another continuum is named, on B3LYP-D4's structures, which a learned potential proposed, and with B3LYP-D4's vibrations. Any CCSD(T) is Psi4 1.11's DLPNO, with MP2's correction to the basis limit and ωB97M-V's solvation. The separate reactants are the cluster alone, and the etchant with its waters, each at 1 mol/L but for water, which is pure. Every method's barrier is along the path whose top is the lowest found by ωB97M-V, though it may start from a minimum beside that path, and every method's highest free energy is on that same path, which needn't be the lowest by the other methods. These calculations missed their check against measurements. ωB97M-V's barriers are 13 kJ/mol (17%) off on average for molecules in water, and order 49 of 53 clearly different pairs rightly, but its differences are about as far off as the measured ones are large. Against films' etch rates it's 27 kJ/mol (30%) off for Si, Ge and their compounds, and 44 (54%) too low for metals' oxides. It orders only 24 of 35 clear pairs of films rightly, and wrongly makes nitride faster than silica in dilute HF, and Ge slower than Si in H₂O₂."], "members": [{"member": "SiH₃–SiH₃", "ωB97M-V": 127.1, "PBE0-D3(BJ)": 123.1, "r²SCAN-D4": 120.4, "LC-ωPBE-D3(BJ)": 137.6, "CCSD(T)": 143.1, "ωB97M-V in C-PCM": 140.3}, {"member": "SiH₂(SiH₃)–SiH₃", "ωB97M-V": 127.9, "PBE0-D3(BJ)": 122.8, "r²SCAN-D4": 119.2, "LC-ωPBE-D3(BJ)": 135.7, "CCSD(T)": 148.8, "ωB97M-V in C-PCM": 142.5}, {"member": "SiH(SiH₃)₂–SiH₃", "ωB97M-V": 147.0, "PBE0-D3(BJ)": 142.8, "r²SCAN-D4": 140.7, "LC-ωPBE-D3(BJ)": 158.9, "ωB97M-V in C-PCM": 160.3}], "agreement": {"margin": 4.0, "all methods": {"on_each_member's_sign": {"agree": 3, "disagree": 0}, "on_each_pair's_order": {"agree": 2, "disagree": 0, "too_close_to_tell": 1}}, "PBE0-D3(BJ) against ωB97M-V": {"on_each_member's_sign": {"agree": 3, "disagree": 0}, "on_each_pair's_order": {"agree": 2, "disagree": 0, "too_close_to_tell": 1}, "mean_difference": -4.43, "mean_absolute_difference_as_percent_of_the_mean_size": 3.3, "mean_absolute_difference_in_changes_between_members_as_percent_of_their_mean_size": 5.5}, "r²SCAN-D4 against ωB97M-V": {"on_each_member's_sign": {"agree": 3, "disagree": 0}, "on_each_pair's_order": {"agree": 2, "disagree": 0, "too_close_to_tell": 1}, "mean_difference": -7.23, "mean_absolute_difference_as_percent_of_the_mean_size": 5.4, "mean_absolute_difference_in_changes_between_members_as_percent_of_their_mean_size": 12.1}, "LC-ωPBE-D3(BJ) against ωB97M-V": {"on_each_member's_sign": {"agree": 3, "disagree": 0}, "on_each_pair's_order": {"agree": 2, "disagree": 0, "too_close_to_tell": 1}, "mean_difference": 10.1, "mean_absolute_difference_as_percent_of_the_mean_size": 7.5, "mean_absolute_difference_in_changes_between_members_as_percent_of_their_mean_size": 20.6}, "ωB97M-V in C-PCM against ωB97M-V": {"on_each_member's_sign": {"agree": 3, "disagree": 0}, "on_each_pair's_order": {"agree": 2, "disagree": 0, "too_close_to_tell": 1}, "mean_difference": 13.7, "mean_absolute_difference_as_percent_of_the_mean_size": 10.2, "mean_absolute_difference_in_changes_between_members_as_percent_of_their_mean_size": 7.0}, "CCSD(T) against ωB97M-V": {"on_each_member's_sign": {"agree": 2, "disagree": 0}, "on_each_pair's_order": {"agree": 0, "disagree": 0, "too_close_to_tell": 1}, "mean_difference": 18.5, "mean_absolute_difference_as_percent_of_the_mean_size": 14.5, "mean_absolute_difference_in_changes_between_members_as_percent_of_their_mean_size": null}}}, {"quantity": "the free energy of the whole reaction with the neutral reagent, between separate molecules with no explicit water at 25 °C, in kJ/mol", "methods_and_checks": ["Each cluster is a free molecule, whose name gives the bond that breaks after a dash, or as atoms 1 and 2 of its SMILES, and one step's rate isn't a film's etch rate. The functionals' values are def2-TZVPD single points by PySCF 2.15.1, in SMD water unless another continuum is named, on B3LYP-D4's structures, which a learned potential proposed, and with B3LYP-D4's vibrations. Any CCSD(T) is Psi4 1.11's DLPNO, with MP2's correction to the basis limit and ωB97M-V's solvation. The separate reactants are the cluster alone, and the etchant with its waters, each at 1 mol/L but for water, which is pure.", "Against eight measured equilibria, ωB97M-V's net reactions are 28 kJ/mol (109%) too favourable for the four in which HF replaces a borate's OH, and 6 (47%) off on average for the rest."], "members": [{"member": "SiH₃–SiH₃", "ωB97M-V": -83.8, "PBE0-D3(BJ)": -62.8, "r²SCAN-D4": -75.6, "LC-ωPBE-D3(BJ)": -70.0, "CCSD(T)": -78.4, "ωB97M-V in C-PCM": -87.9}, {"member": "SiH₂(SiH₃)–SiH₃", "ωB97M-V": -72.9, "PBE0-D3(BJ)": -51.1, "r²SCAN-D4": -63.9, "LC-ωPBE-D3(BJ)": -58.8, "CCSD(T)": -66.5, "ωB97M-V in C-PCM": -77.0}, {"member": "SiH(SiH₃)₂–SiH₃", "ωB97M-V": -60.4, "PBE0-D3(BJ)": -39.5, "r²SCAN-D4": -52.9, "LC-ωPBE-D3(BJ)": -45.9, "CCSD(T)": -53.1, "ωB97M-V in C-PCM": -64.4}], "agreement": {"margin": 4.0, "all methods": {"on_each_member's_sign": {"agree": 3, "disagree": 0}, "on_each_pair's_order": {"agree": 3, "disagree": 0}}, "PBE0-D3(BJ) against ωB97M-V": {"on_each_member's_sign": {"agree": 3, "disagree": 0}, "on_each_pair's_order": {"agree": 3, "disagree": 0}, "mean_difference": 21.2, "mean_absolute_difference_as_percent_of_the_mean_size": 29.3, "mean_absolute_difference_in_changes_between_members_as_percent_of_their_mean_size": 3.8}, "r²SCAN-D4 against ωB97M-V": {"on_each_member's_sign": {"agree": 3, "disagree": 0}, "on_each_pair's_order": {"agree": 3, "disagree": 0}, "mean_difference": 8.23, "mean_absolute_difference_as_percent_of_the_mean_size": 11.4, "mean_absolute_difference_in_changes_between_members_as_percent_of_their_mean_size": 6.4}, "LC-ωPBE-D3(BJ) against ωB97M-V": {"on_each_member's_sign": {"agree": 3, "disagree": 0}, "on_each_pair's_order": {"agree": 3, "disagree": 0}, "mean_difference": 14.1, "mean_absolute_difference_as_percent_of_the_mean_size": 19.5, "mean_absolute_difference_in_changes_between_members_as_percent_of_their_mean_size": 3.0}, "CCSD(T) against ωB97M-V": {"on_each_member's_sign": {"agree": 3, "disagree": 0}, "on_each_pair's_order": {"agree": 3, "disagree": 0}, "mean_difference": 6.37, "mean_absolute_difference_as_percent_of_the_mean_size": 8.8, "mean_absolute_difference_in_changes_between_members_as_percent_of_their_mean_size": 8.1}, "ωB97M-V in C-PCM against ωB97M-V": {"on_each_member's_sign": {"agree": 3, "disagree": 0}, "on_each_pair's_order": {"agree": 3, "disagree": 0}, "mean_difference": -4.07, "mean_absolute_difference_as_percent_of_the_mean_size": 5.6, "mean_absolute_difference_in_changes_between_members_as_percent_of_their_mean_size": 0.4}}}]}